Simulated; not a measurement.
{"formula": "La6IrP2S3", "space_group": "C2/m", "property": "relaxed structure and formation energy", "method": {"name": "r²SCAN+rVV10", "program": "dft"}, "notes": ["A learned potential took the relaxation's first steps, and DFT finished it. No distortion of lower symmetry was looked for, except any that an order of spins or orbitals brings, so the crystal may be unstable against one.", "The values with spin–orbit coupling rest on a further run, with no atom moved. All the others leave it out.", "The hull is built from a list of measured and predicted phases of these elements, in the same method. Most of those were relaxed by a learned potential and then loosely by DFT, which in a few left the potential's cell as it was.", "In our tests the cohesive energies of 22 transition metals missed by 0.4 eV per atom on average, and a compound carries its elements' errors in proportion.", "The states at the Fermi level are averaged over about 0.1 eV.", "A label such as La1 counts that element's sites, in the structure's order.", "Our list of phases has no other structure of this formula, so none was compared."], "structure": {"cell": {"a": 18.281, "b": 4.191, "c": 8.495, "beta": 103.32}, "sites": [["La", "4i", 0.1612, 0, 0.0853], ["La", "4i", 0.1685, 0, 0.5817], ["La", "4i", 0.4996, 0, 0.7561], ["Ir", "2a", 0, 0, 0], ["P", "4i", 0.3339, 0, 0.6642], ["S", "2c", 0, 0, 0.5], ["S", "4i", 0.3306, 0, 0.166]], "relaxed_in": "r²SCAN+rVV10", "before_relaxation": {"source": "a calculated one from the Alexandria database", "space_group": "C2/m", "cell": {"a": 18.336, "b": 4.2, "c": 8.516, "beta": 103.33}, "sites": [["La", "4i", 0.1623, 0, 0.0861], ["La", "4i", 0.1687, 0, 0.5813], ["La", "4i", 0.4993, 0, 0.7552], ["Ir", "2a", 0, 0, 0], ["P", "4i", 0.3338, 0, 0.6644], ["S", "2c", 0, 0, 0.5], ["S", "4i", 0.3308, 0, 0.1667]]}}, "values": {"formation_energy_eV_per_atom": -1.967, "energy_above_hull_meV_per_atom": 38, "cohesive_energy_eV_per_atom": 6.08, "band_gap_eV": 0.0, "states_at_fermi_level_per_eV_per_atom": 0.46, "unenhanced_sommerfeld_coefficient_mJ_per_K2_per_mol_of_atoms": 1.09, "density_g_per_cm3": 6.21, "volume_Å3_per_atom": 26.39, "magnetic_order": "none", "formation_energy_with_spin_orbit_eV_per_atom": -1.96, "band_gap_with_spin_orbit_eV": 0.0, "states_at_fermi_level_with_spin_orbit_per_eV_per_atom": 0.47, "dimensions_of_bonding": 3, "is_polar": false, "nearest_neighbours_Å": {"La–Ir": 2.87, "La–P": 2.94, "La–S": 3.0}, "neighbours": {"La1": "1 Ir at 2.87 Å, 2 P at 2.97 Å and 3 S (1 at 3.01 and 2 at 3.02 Å)", "La2": "3 P (1 at 2.94 and 2 at 2.95 Å) and 3 S at 3.00 Å [LaP₃S₃ octahedron]", "La3": "2 Ir at 2.95 Å, 1 P at 2.95 Å and 3 S at 3.02 Å", "Ir": "6 La (2 at 2.87 and 4 at 2.95 Å) [octahedron]", "P": "6 La (1 at 2.94, 3 at 2.95 and 2 at 2.97 Å)", "S1 and S2": "6 La at 3.00 to 3.02 Å"}, "lowest_mixture_of_other_formulas": [{"formula": "La3PS2", "space_group": "Immm", "share_of_atoms": 0.5, "formation_energy_eV_per_atom": -2.296, "structure_is_from": "Alexandria"}, {"formula": "La2PS", "space_group": "R-3m", "share_of_atoms": 0.333, "formation_energy_eV_per_atom": -2.199, "structure_is_by_analogy": true}, {"formula": "LaIr", "space_group": "P6_3/mmc", "share_of_atoms": 0.167, "formation_energy_eV_per_atom": -0.748, "structure_is_from": "Alexandria"}], "energy_above_that_mixture_meV_per_atom": 38}, "notes_on_the_results": {"notes": ["Through its 2 P and 3 S, La1 shares edges with 8 La, and corners with 9 La (La–P/S–La 87 to 180°). Through its 3 P and 3 S, La2 shares edges with 12 La, and corners with 6 La (La–P/S–La 177 to 180°). Through its 1 P and 3 S, La3 shares edges with 5 La, and corners with 10 La (La–P/S–La 87 to 180°). That count leaves out Ir.", "The formation energy is relative to double hcp La, fcc Ir, black P (measured enthalpies usually start from red P or else from white P, which lies higher) and orthorhombic S₈.", "No lower state came from starting with parallel or opposed spins."], "on_the_method": {"known_error": "On compounds with a large volume per atom in our tests, it missed measured formation enthalpies by 0.06 eV per atom and volumes by 1.7% on average. Its competing phases and elements may have used any of our builds. Put on one zero, their energies agreed within 0.13 meV per atom in nine of ten, but about one magnetic run in fifty ended in another state."}}, "run_times": {"relaxation_and_ground_state": ["The learned potential PET-MAD, first guess at the structure, which DFT may not use (12 atoms): 9 s on 4 vCPUs (AMD EPYC).", "r²SCAN+rVV10 single point (12 atoms, 36 k-points, spin-polarised): 14 s on 4 vCPUs (AMD EPYC).", "r²SCAN+rVV10 single point, 11 runs: from 9 s (12 atoms, 120 k-points, spin-polarised, light settings) to 52 s (24 atoms, 60 k-points, spin-polarised, light settings) on 16 vCPUs, summing to 2.9 min.", "r²SCAN+rVV10 relaxation (12 atoms, 135 k-points, 5 steps): 19 s on 16 vCPUs (Intel Xeon).", "r²SCAN+rVV10 single point with band energies (12 atoms, 160 k-points, bands at 225 k-points): 18 s on 16 vCPUs (AMD EPYC).", "r²SCAN+rVV10 single point with density of states (12 atoms, 80 k-points, 640-point k-mesh for the density of states): 23 s on 16 vCPUs (Intel Xeon).", "r²SCAN+rVV10+SOC single point with density of states (12 atoms, 80 k-points, 640-point k-mesh for the density of states): 55 s on 16 vCPUs (AMD EPYC).", "Together these used 78 vCPU-minutes."]}}